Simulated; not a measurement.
{"formula": "TaVRu2", "space_group": "P4/mmm", "property": "orbital make-up of the electronic states", "method": {"name": "r²SCAN, with Löwdin's projections of the states", "program": "our DFT code", "known_error": "In our tests on 61 crystals, our DFT code and VASP agreed within 0.05 eV on a centre and 1 point on a share nine times in ten, but another choice of orbitals often changes a share by 10 to 60% of itself, and typically moves a centre by 0.1 eV, or by 0.3 for an early metal's d and 0.7 for a metal's p."}, "notes": ["Our DFT code projects the states on free atoms' orbitals, made orthogonal by Löwdin's method, and our own script averages over energy, so counts and shares are approximate.", "A shell's centre is the mean energy of the middle 80% of its filled states, over all its element's atoms, and its marks are the means around their 10% and 90% points. Its count includes its share of the bonds, so a formally empty shell has one too.", "Energies are from the Fermi level, and states are counted down to −12 eV, or −17 for Ta 5d and V 3d. A shell may have gaps between its marks, so its centre is a mean and needn't be a level. Weight in a distant band can pull a mark far out, and the centre too.", "Densities of states are of both spins, and are converged to about 5%, except beside narrow peaks and in dips. Those at the Fermi level are averaged over about 0.1 eV, so beside a steep edge they take in its tail.", "The rest of the states lies in shells that aren't named, such as most elements' outer s, or in no orbital, as between the atoms. Most metals' empty p shells aren't projected on, so their neighbours' counts and shares take in part of that weight.", "These states are calculated without spin–orbit coupling, which would split Ta 5d."], "values": {"filled_shells": {"Ta 5d": {"electrons_per_atom": 3.9, "centre_eV": -2.65, "lower_mark_eV": -5.0, "upper_mark_eV": -0.3}, "V 3d": {"electrons_per_atom": 3.8, "centre_eV": -2.94, "lower_mark_eV": -4.9, "upper_mark_eV": -0.7}, "Ru 4d": {"electrons_per_atom": 7.3, "centre_eV": -3.17, "lower_mark_eV": -5.0, "upper_mark_eV": -1.1}}, "states_at_the_fermi_level_per_eV_per_atom": 0.86, "mean_states_per_eV_per_atom_in_ranges_from_the_fermi_level": {"−1.5 to 0 eV": 0.74, "−0.3 to 0 eV": 0.98, "0 to 0.3 eV": 0.77, "0 to 1.5 eV": 1.22}, "shares_at_the_fermi_level_percent": {"Ru 4d": 40, "Ta 5d": 26, "V 3d": 23, "the rest": 11}, "states_at_the_fermi_level_per_eV_per_atom_of_its_element": {"Ta 5d": 0.9, "V 3d": 0.79, "Ru 4d": 0.69}}, "structure": {"cell": {"a": 2.941, "c": 6.721}, "sites": [["Ta", "1a", 0, 0, 0], ["V", "1b", 0, 0, 0.5], ["Ru", "2h", 0.5, 0.5, 0.2821]], "relaxed_in": "r²SCAN", "starting_structure": "a calculated one from the Alexandria database"}, "ground_state": {"method": "r²SCAN", "program": "our DFT code", "energy_above_hull_meV_per_atom": 62, "magnetic_order": "none"}, "notes_on_the_results": {"notes": ["Within 1.5 eV of the Fermi level the density of states, per eV and atom and averaged over about 0.1 eV, is highest (1.99) at the upper end of that range. Within 1.5 eV of the Fermi level it is lowest (0.45) at −0.75 eV.", "The remaining notes are on the crystal's structure and ground state.", "Another structure of this formula, one built by analogy with a form of TaMnRu₂, in space group Fm-3m, lies 16 meV per atom below the crystal."]}, "run_times": {"this_property": ["Our DFT code, r²SCAN single point with density of states (4 atoms, 864 k-points, 4,840-point k-mesh for the density of states): 23 s on 4 vCPUs (AMD EPYC)."]}}